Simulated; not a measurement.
{"formula": "CuAg2Au", "space_group": "I4/mmm", "property": "plasma frequency and Fermi velocity", "method": {"name": "r²SCAN", "program": "The DFT code and BoltzTraP2 26.3.1", "known_error": "In our tests on 28 metals, its plasma frequencies missed the measured ones by 13% in the median and were mostly too high, most of all in the magnets Fe and FeSn, at 1.7 and 2.6 times the measured."}, "notes": ["BoltzTraP2 interpolated the bands from 387 irreducible k-points. The sums over the Fermi surface are at 300 K, without spin–orbit coupling. The plasma frequency is Drude's, unscreened. All electrons are taken to have one mean free path λ, which isn't calculated. Correlations that make electrons heavier are left out."], "structure": {"cell": {"a": 4.081, "c": 15.264}, "sites": [["Cu", "4d", 0, 0.5, 0.25], ["Ag", "4c", 0, 0.5, 0], ["Ag", "4e", 0, 0, 0.1348], ["Au", "4e", 0, 0, 0.3621]], "relaxed_in": "r²SCAN", "starting_structure": "a calculated one from the Alexandria database"}, "values": {"plasma_frequency_eV": 7.7, "rms_fermi_velocity_1e5_m_per_s": 11.7, "resistivity_times_mean_free_path_1e-16_ohm_m2": 10.0, "lowest_plasma_frequency_eV": 7.69, "highest_plasma_frequency_eV": 7.71, "resistivity_times_mean_free_path_along_best_axis_1e-16_ohm_m2": 10.0, "resistivity_times_mean_free_path_along_worst_axis_1e-16_ohm_m2": 10.1}, "ground_state": {"method": "r²SCAN", "program": "dft", "energy_above_hull_meV_per_atom": 27, "magnetic_order": "none"}, "notes_on_the_results": {"notes": ["The plasma frequency is 7.71 eV in the ab plane and 7.69 along c, with a root mean square of 7.70. On their own k-mesh, these sums have 0.26 states per eV and atom at the Fermi level.", "The resistivity times λ is 10.0 × 10⁻¹⁶ Ω m² in the ab plane and 10.1 along c, with a harmonic mean of 10.0."]}, "run_times": {"this_property": ["r²SCAN single point with band energies, 2 runs (8 atoms, 400 k-points): 19 s (bands at 65 k-points) and 30 s (bands at 161 k-points) on 4 vCPUs (AMD EPYC).", "r²SCAN single point with band energies, 3 runs (8 atoms, 400 k-points): from 13 s to 17 s (both of those: bands at 320 k-points) on 16 vCPUs (AMD EPYC), summing to 43 s.", "BoltzTraP2, band interpolation and Boltzmann transport, 3 runs (8 atoms, 6 bands): from 16 s (387 irreducible k-points) to 20 s (65 irreducible k-points) on 4 vCPUs (AMD EPYC), summing to 53 s.", "Together these used 18 vCPU-minutes."]}}